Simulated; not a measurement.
{"material": "amorphous SiO₂/largely crystalline HfO₂ with an oxide layer of 50% P and 50% Tc", "family": "dipole layers between amorphous silica and largely crystalline hafnia", "design": {"dopant": "P", "codopant": "Tc", "share": 50}, "added_cations_1e14_per_cm2": {"P": 3.63, "Tc": 3.63}, "method": "Learned potentials made this structure. NEP89 quenched the two films, and PET-MAD relaxed them, and then, with every mass set to 25 u, melted the middle of the stack at 5000 K, held it at 3200 K for 4.5 ps, cooled it to 1400 K in 9 ps and then to 100 K, and relaxed it. r²SCAN at 500 eV (PAW, Γ point, dipole correction) then relaxed it for up to 12 steps, towards 0.12 eV/Å. Atoms tagged 0 stayed where the potentials put them, and those tagged 2 moved as one body. The undoped stacks' and crystalline oxides' values were calculated beforehand in the DFT code, with the same PAW files. A threshold shift is the vacuum step of a blank, which is the same stack with a layer of HfO₂, less this stack's. In trials with P alone, no chain of bonds joined the silica to the hafnia in 3 of 16 cells. The shift of such a cell is that of two separate faces with the oxide between them, and not of a bonded gate stack. In trials with Tc alone, no chain of bonds joined the silica to the hafnia in 8 of 11 cells. The shift of such a cell is that of two separate faces with the oxide between them, and not of a bonded gate stack.", "check_against_measurements": "This method missed its check: for six elements, differences between mean shifts were 0.32 V off, where 0.25 was allowed and predicting no change gives 0.44. That supports a large change's direction, and not its size. The other quantities are unchecked. No measured shift was compared for P. No measured shift was compared for Tc.", "limits": "There is no silicon channel, gate metal or fixed charge, and the layer was put at the interface by hand. The potentials have no explicit long-range electrostatics. PET-MAD's energies favour large dipoles more than r²SCAN's do, so it probably exaggerates differences between layers. The slab's free faces can set its gap. The melt's height is fixed by an assumed volume for each oxide, which the added thickness mostly repeats.", "note": "This is one small glass. Its step scatters from glass to glass by 0.6 to 1.2 V, depending on the layer, so only the mean of many is a prediction. A state's shares are as the DFT code divides it among the atoms, and another division would give other shares.", "zero_of_the_shifts": "The blank only adds HfO₂ to HfO₂, which should shift nothing, yet its vacuum step lies 0.26 ± 0.05 V from that of the stack with no layer, for an unknown cause. So the zero of these shifts is unsure by about that much, and those from the blank were mostly more negative than the measured ones.", "r2SCAN": {"vacuum_step_hafnia_less_silica_eV": -0.746, "slab_gap_eV": 1.018, "highest_filled_state_shares": {"O": 0.96, "Si": 0.0, "Hf": 0.04, "Tc": 0.0, "P": 0.0}, "lowest_empty_state_shares": {"O": 0.5, "Si": 0.0, "Hf": 0.02, "Tc": 0.47, "P": 0.0}, "threshold_shift_V": -0.825, "largest_force_left_eV_per_angstrom": 1.539, "dopants": {"P": {"effective_coordination_number": 3.88, "oxygen_bond_angstrom": 1.539, "share_of_its_oxygens_on_Si": 0.0, "share_of_its_oxygens_on_Hf": 0.81}, "Tc": {"effective_coordination_number": 4.0, "oxygen_bond_angstrom": 1.735, "share_of_its_oxygens_on_Si": 0.12, "share_of_its_oxygens_on_Hf": 0.41}}, "Si_O_Si_bridges": 47, "oxygens_on_one_Si": 2, "O_O_bonds": 0}, "structure_from_the_learned_potentials": {"cell_angstrom": [10.5, 10.5, 31.0], "elements": "O Si Si O O Si Si O O Si O O O O O O Si Si O O O O O Si O O O O O Si O O Si Si Si O O O O O Si O Si O O Si O Si O O O O O O Si Si Si O Si O Si O O O O O Si Si Si O O O O O O O Hf O O Hf Hf O Hf O Hf O O Hf O O O Hf O O Hf O Hf O O Hf O O O O Hf O O O Hf Hf O O O Hf O Hf O Hf O O O Hf O Hf O Hf O O O Hf O O Hf O O Hf O Hf O O O Hf O O Tc O O O O Tc O O O Tc O O P O O O O P O O O P O O O P O O O O Tc O", "tags": "01110110100100100000110011110000010110001101001101000110001101001101100012212112121121211212222111121122221221122221211121122112121112212211212211111111111111111111111111111111", "positions_angstrom": [[3.617, 1.126, 7.178], [0.089, 1.82, 11.415], [7.93, 0.626, 11.659], [7.99, 0.77, 10.032], [2.63, 7.328, 5.352], [6.993, 5.61, 11.425], [3.072, 1.353, 11.243], [6.095, 4.151, 5.589], [7.35, 6.866, 12.44], [1.507, 3.139, 5.975], [9.418, 0.23, 5.806], [2.126, 8.459, 9.778], [2.141, 4.634, 5.736], [0.182, 6.115, 5.798], [6.077, 2.848, 9.944], [10.441, 2.784, 5.642], [6.279, 2.517, 5.779], [1.749, 6.162, 6.128], [7.219, 9.412, 6.657], [8.988, 1.961, 7.729], [3.21, 10.273, 11.537], [9.438, 1.003, 12.198], [2.459, 2.173, 5.078], [8.832, 9.543, 6.758], [6.301, 4.278, 12.076], [4.437, 8.145, 10.975], [8.495, 7.872, 10.338], [1.926, 8.015, 12.246], [9.32, 8.074, 6.362], [2.61, 7.685, 8.447], [4.846, 8.746, 6.119], [6.202, 2.205, 7.378], [6.778, 5.261, 6.579], [8.235, 8.156, 11.932], [9.443, 6.507, 6.734], [10.464, 1.441, 9.843], [6.815, 1.667, 12.18], [1.699, 2.822, 7.57], [9.465, 6.393, 8.365], [7.808, 2.2, 5.327], [0.492, 7.272, 12.194], [5.959, 6.181, 10.324], [3.26, 8.761, 5.895], [0.22, 6.583, 10.727], [5.09, 1.649, 5.062], [9.194, 1.832, 6.104], [2.909, 1.605, 9.661], [2.931, 8.728, 11.169], [9.324, 9.931, 8.257], [8.388, 5.287, 10.61], [3.969, 6.852, 8.761], [2.619, 8.9, 7.373], [6.53, 4.688, 8.079], [1.622, 1.694, 11.935], [5.843, 2.791, 11.539], [3.077, 2.262, 8.206], [6.088, 8.315, 7.025], [6.265, 6.781, 6.534], [9.28, 6.495, 9.946], [0.578, 7.173, 17.037], [3.602, 1.123, 5.548], [4.3, 2.269, 11.815], [8.343, 5.433, 6.235], [1.749, 6.509, 7.735], [7.553, 9.606, 12.088], [9.728, 8.19, 12.612], [5.746, 3.326, 8.456], [9.189, 0.903, 8.951], [5.152, 7.406, 9.709], [5.972, 8.356, 8.658], [3.092, 10.142, 5.045], [4.138, 3.494, 8.306], [9.963, 8.394, 21.372], [0.381, 7.866, 23.932], [0.43, 9.617, 25.886], [2.24, 5.458, 19.313], [1.796, 9.616, 24.411], [1.391, 8.132, 19.469], [7.404, 4.733, 20.342], [7.044, 2.609, 24.43], [10.214, 1.474, 21.921], [5.633, 0.864, 23.941], [7.219, 6.431, 18.738], [5.684, 10.43, 17.284], [9.636, 4.36, 25.522], [1.962, 9.652, 22.324], [8.488, 9.613, 25.952], [2.899, 0.78, 21.316], [4.541, 10.003, 21.541], [8.156, 4.359, 24.143], [9.233, 3.223, 21.585], [7.044, 6.11, 24.43], [3.231, 9.614, 25.946], [8.49, 6.113, 25.952], [1.795, 2.615, 24.409], [6.915, 9.499, 22.281], [5.434, 8.013, 21.821], [6.328, 6.128, 22.357], [6.326, 2.205, 19.959], [7.048, 9.611, 24.425], [7.317, 3.254, 17.206], [3.596, 7.544, 21.041], [5.674, 2.609, 25.902], [5.629, 4.359, 23.943], [1.794, 6.116, 24.411], [2.91, 7.866, 24.127], [1.759, 5.077, 16.618], [8.159, 7.861, 24.138], [9.634, 7.862, 25.521], [5.853, 4.256, 21.778], [0.332, 4.266, 20.166], [5.63, 7.855, 23.943], [8.489, 2.609, 25.955], [9.636, 0.862, 25.52], [5.675, 6.108, 25.902], [1.352, 7.93, 21.598], [0.379, 4.364, 23.93], [6.057, 0.963, 21.558], [8.569, 0.596, 21.24], [6.931, 7.705, 20.426], [0.432, 2.615, 25.887], [1.142, 4.026, 18.209], [6.876, 2.626, 22.421], [4.377, 4.363, 25.524], [5.674, 9.612, 25.893], [2.241, 4.353, 21.257], [8.302, 0.844, 17.5], [2.913, 0.863, 24.125], [10.256, 1.292, 15.53], [4.378, 7.862, 25.524], [4.364, 2.088, 21.718], [1.642, 6.042, 22.236], [6.423, 1.729, 18.108], [2.909, 4.368, 24.128], [0.43, 6.113, 25.888], [8.327, 9.203, 20.72], [0.384, 0.869, 23.93], [4.379, 0.862, 25.522], [5.362, 5.858, 18.838], [1.7, 2.581, 22.257], [8.161, 0.862, 24.135], [3.703, 6.819, 19.125], [3.232, 2.614, 25.938], [3.232, 6.116, 25.943], [9.016, 0.265, 16.001], [0.339, 5.951, 13.205], [7.999, 5.585, 17.109], [1.972, 2.252, 17.519], [9.472, 9.077, 18.866], [9.18, 4.871, 20.809], [1.149, 3.494, 14.368], [2.632, 3.017, 19.624], [4.684, 8.673, 18.834], [0.982, 4.298, 12.936], [3.255, 0.681, 19.257], [6.679, 10.161, 19.464], [5.942, 9.333, 18.311], [1.319, 9.995, 17.546], [10.35, 3.432, 11.773], [4.456, 2.384, 17.859], [2.024, 6.944, 14.896], [8.495, 4.164, 16.692], [9.731, 3.848, 17.644], [7.873, 0.196, 14.772], [6.911, 8.242, 17.797], [1.965, 6.579, 16.311], [9.677, 9.171, 16.302], [3.052, 7.17, 17.211], [4.101, 4.821, 21.22], [3.133, 2.015, 18.516], [9.297, 5.843, 22.143], [8.83, 4.017, 15.266], [9.222, 6.126, 19.485], [0.882, 0.796, 20.618], [0.447, 8.69, 18.051], [2.483, 4.509, 12.238]]}, "structure_after_r2SCAN": {"cell_angstrom": [10.5, 10.5, 31.0], "elements": "O Si Si O O Si Si O O Si O O O O O O Si Si O O O O O Si O O O O O Si O O Si Si Si O O O O O Si O Si O O Si O Si O O O O O O Si Si Si O Si O Si O O O O O Si Si Si O O O O O O O Hf O O Hf Hf O Hf O Hf O O Hf O O O Hf O O Hf O Hf O O Hf O O O O Hf O O O Hf Hf O O O Hf O Hf O Hf O O O Hf O Hf O Hf O O O Hf O O Hf O O Hf O Hf O O O Hf O O Tc O O O O Tc O O O Tc O O P O O O O P O O O P O O O P O O O O Tc O", "tags": "01110110100100100000110011110000010110001101001101000110001101001101100012212112121121211212222111121122221221122221211121122112121112212211212211111111111111111111111111111111", "positions_angstrom": [[3.617, 1.126, 7.178], [0.091, 1.817, 11.432], [7.919, 0.575, 11.619], [7.955, 0.735, 9.998], [2.63, 7.328, 5.352], [7.002, 5.582, 11.407], [3.094, 1.346, 11.225], [6.095, 4.151, 5.589], [7.378, 6.821, 12.429], [1.507, 3.139, 5.975], [9.418, 0.23, 5.806], [2.144, 8.459, 9.782], [2.141, 4.634, 5.736], [0.182, 6.115, 5.798], [6.09, 2.839, 9.936], [10.441, 2.784, 5.642], [6.279, 2.517, 5.779], [1.749, 6.162, 6.128], [7.219, 9.412, 6.657], [8.988, 1.961, 7.729], [3.291, 10.276, 11.51], [9.422, 0.958, 12.143], [2.459, 2.173, 5.078], [8.832, 9.543, 6.758], [6.329, 4.249, 12.073], [4.458, 8.13, 10.969], [8.542, 7.837, 10.343], [1.929, 8.092, 12.241], [9.32, 8.074, 6.362], [2.61, 7.685, 8.447], [4.846, 8.746, 6.119], [6.202, 2.205, 7.378], [6.778, 5.261, 6.579], [8.265, 8.112, 11.934], [9.443, 6.507, 6.734], [10.431, 1.484, 9.844], [6.812, 1.621, 12.158], [1.699, 2.822, 7.57], [9.465, 6.393, 8.365], [7.808, 2.2, 5.327], [0.56, 7.238, 12.206], [5.967, 6.162, 10.312], [3.26, 8.761, 5.895], [0.237, 6.487, 10.779], [5.09, 1.649, 5.062], [9.194, 1.832, 6.104], [2.926, 1.584, 9.643], [2.967, 8.739, 11.167], [9.324, 9.931, 8.257], [8.387, 5.248, 10.58], [3.969, 6.852, 8.761], [2.619, 8.9, 7.373], [6.53, 4.688, 8.079], [1.634, 1.647, 11.874], [5.852, 2.772, 11.531], [3.077, 2.262, 8.206], [6.088, 8.315, 7.025], [6.265, 6.781, 6.534], [9.312, 6.451, 9.957], [2.222, 7.112, 16.481], [3.602, 1.123, 5.548], [4.303, 2.283, 11.797], [8.343, 5.433, 6.235], [1.749, 6.509, 7.735], [7.553, 9.554, 12.054], [9.758, 8.116, 12.606], [5.746, 3.326, 8.456], [9.178, 0.906, 8.951], [5.16, 7.392, 9.706], [5.972, 8.356, 8.658], [3.092, 10.142, 5.045], [4.138, 3.494, 8.306], [11.482, 8.53, 20.674], [1.834, 7.995, 23.256], [1.882, 9.746, 25.211], [3.497, 5.522, 18.683], [3.248, 9.744, 23.736], [2.922, 8.23, 18.836], [8.794, 4.71, 19.766], [8.497, 2.737, 23.754], [11.714, 1.532, 21.238], [7.086, 0.992, 23.266], [8.702, 6.412, 18.114], [6.977, 10.27, 16.642], [11.089, 4.488, 24.846], [3.425, 9.817, 21.662], [9.941, 9.742, 25.276], [4.385, 0.952, 20.668], [6.015, 10.197, 20.891], [9.608, 4.487, 23.468], [10.708, 3.339, 21.105], [8.497, 6.238, 23.754], [4.684, 9.742, 25.27], [9.943, 6.242, 25.276], [3.248, 2.743, 23.733], [8.395, 9.609, 21.582], [6.93, 8.121, 21.12], [7.627, 6.231, 21.64], [7.773, 2.089, 19.217], [8.5, 9.739, 23.75], [8.761, 3.061, 16.43], [5.052, 7.638, 20.477], [7.127, 2.738, 25.227], [7.082, 4.487, 23.268], [3.247, 6.244, 23.736], [4.363, 7.994, 23.452], [3.338, 5.002, 16.009], [9.612, 7.989, 23.463], [11.087, 7.99, 24.846], [7.124, 4.334, 21.146], [1.706, 4.038, 19.462], [7.083, 7.983, 23.267], [9.942, 2.737, 25.28], [11.089, 0.991, 24.845], [7.128, 6.236, 25.227], [2.868, 8.06, 20.966], [1.832, 4.493, 23.254], [7.558, 1.088, 20.954], [10.038, 0.715, 20.537], [8.536, 7.72, 19.77], [1.884, 2.743, 25.212], [2.522, 3.992, 17.529], [8.326, 2.803, 21.723], [5.83, 4.491, 24.848], [7.127, 9.74, 25.217], [3.556, 4.452, 20.536], [9.737, 0.657, 16.819], [4.366, 0.992, 23.45], [11.259, 0.996, 14.52], [5.83, 7.99, 24.848], [5.859, 2.344, 21.07], [3.045, 6.13, 21.549], [7.801, 1.566, 17.4], [4.362, 4.496, 23.452], [1.883, 6.242, 25.212], [9.829, 9.301, 20.016], [1.836, 0.997, 23.254], [5.832, 0.99, 24.847], [6.901, 5.764, 18.207], [3.16, 2.674, 21.586], [9.614, 0.99, 23.46], [5.208, 6.614, 18.674], [4.685, 2.743, 25.263], [4.685, 6.245, 25.267], [10.259, -0.095, 15.33], [0.682, 6.061, 13.37], [9.353, 5.464, 16.457], [3.379, 2.216, 16.88], [10.982, 8.999, 18.206], [10.555, 4.865, 20.197], [1.824, 3.466, 14.234], [4.151, 3.093, 18.914], [6.235, 8.518, 18.389], [1.078, 4.291, 13.033], [4.741, 0.732, 18.619], [8.213, 10.094, 18.687], [7.381, 9.205, 17.661], [2.773, 10.002, 16.83], [10.381, 3.393, 11.919], [5.891, 2.35, 17.12], [3.65, 6.908, 14.343], [9.834, 4.083, 15.974], [11.179, 3.774, 16.703], [8.893, -0.397, 14.406], [8.325, 8.132, 17.065], [3.623, 6.496, 15.74], [11.149, 8.928, 15.665], [4.699, 7.009, 16.694], [5.435, 5.019, 20.356], [4.58, 2.036, 17.834], [10.634, 5.955, 21.441], [9.939, 4.063, 14.455], [10.752, 5.947, 18.766], [2.384, 0.906, 19.923], [1.984, 8.659, 17.389], [2.345, 4.571, 12.002]]}, "run_times": ["melt and quench of 2 cells with the learned potential PET-MAD, 64 runs (176 atoms): 3,109 to 8,227 s each on 4 vCPUs (AMD EPYC, Intel Xeon).", "r²SCAN relaxation, 126 runs (176 atoms): 161 to 2,006 s each on 16 vCPUs (AMD EPYC, Intel Xeon).", "HSE06 single point, 3 runs (176 atoms): 823 to 1,023 s each on 16 vCPUs (AMD EPYC)."]}